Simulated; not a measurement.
{"material": "amorphous SiO₂/largely crystalline HfO₂ with an oxide layer of 50% Ba and 50% Pa", "family": "dipole layers between amorphous silica and largely crystalline hafnia", "design": {"dopant": "Ba", "codopant": "Pa", "share": 50}, "added_cations_1e14_per_cm2": {"Ba": 3.63, "Pa": 3.63}, "method": "Learned potentials made this structure. NEP89 quenched the two films, and PET-MAD relaxed them, and then, with every mass set to 25 u, melted the middle of the stack at 5000 K, held it at 3200 K for 4.5 ps, cooled it to 1400 K in 9 ps and then to 100 K, and relaxed it. r²SCAN at 500 eV (PAW, Γ point, dipole correction) then relaxed it for up to 12 steps, towards 0.12 eV/Å. Atoms tagged 0 stayed where the potentials put them, and those tagged 2 moved as one body. The undoped stacks' and crystalline oxides' values were calculated beforehand in the DFT code, with the same PAW files. A threshold shift is the vacuum step of a blank, which is the same stack with a layer of HfO₂, less this stack's.", "check_against_measurements": "This method missed its check: for six elements, differences between mean shifts were 0.32 V off, where 0.25 was allowed and predicting no change gives 0.44. That supports a large change's direction, and not its size. The other quantities are unchecked. No measured shift was compared for Ba. No measured shift was compared for Pa.", "limits": "There is no silicon channel, gate metal or fixed charge, and the layer was put at the interface by hand. The potentials have no explicit long-range electrostatics. PET-MAD's energies favour large dipoles more than r²SCAN's do, so it probably exaggerates differences between layers. The slab's free faces can set its gap. The melt's height is fixed by an assumed volume for each oxide, which the added thickness mostly repeats.", "note": "This is one small glass. Its step scatters from glass to glass by 0.6 to 1.2 V, depending on the layer, so only the mean of many is a prediction. A state's shares are as the DFT code divides it among the atoms, and another division would give other shares.", "zero_of_the_shifts": "The blank only adds HfO₂ to HfO₂, which should shift nothing, yet its vacuum step lies 0.26 ± 0.05 V from that of the stack with no layer, for an unknown cause. So the zero of these shifts is unsure by about that much, and those from the blank were mostly more negative than the measured ones.", "threshold_shift_of_all_cells_V": {"mean": -0.665, "standard_error": 0.073, "cells": 128, "mean_from_the_stack_with_no_layer": -0.401}, "r2SCAN": {"vacuum_step_hafnia_less_silica_eV": -1.63, "slab_gap_eV": 3.021, "highest_filled_state_shares": {"O": 0.92, "Si": 0.05, "Hf": 0.0, "Pa": 0.0, "Ba": 0.03}, "lowest_empty_state_shares": {"O": 0.12, "Si": 0.0, "Hf": 0.01, "Pa": 0.87, "Ba": 0.0}, "threshold_shift_V": 0.005, "largest_force_left_eV_per_angstrom": 1.059, "dopants": {"Ba": {"effective_coordination_number": 5.36, "oxygen_bond_angstrom": 2.724, "share_of_its_oxygens_on_Si": 0.61, "share_of_its_oxygens_on_Hf": 0.17}, "Pa": {"effective_coordination_number": 4.57, "oxygen_bond_angstrom": 2.135, "share_of_its_oxygens_on_Si": 0.27, "share_of_its_oxygens_on_Hf": 0.33}}, "Si_O_Si_bridges": 44, "oxygens_on_one_Si": 8, "O_O_bonds": 0}, "structure_from_the_learned_potentials": {"cell_angstrom": [10.5, 10.5, 30.0], "elements": "O Si O O O O O O O O O O O Si Si Si O O Si Si O O O O Si Si O Si Si O Si O Si O O O O Si O Si Si O O O Si O O O O O Si O O O O O O O Si O Si O Si O O Si Si Si Si O O O O Hf O O O Hf O O O Hf O O Hf O O Hf Hf O O Hf O O O O Hf O O O O Hf Hf O Hf O Hf Hf O Hf O O O Hf O O Hf O O Hf O O O Hf Hf O Hf O O O O Hf Hf O O Hf O O O O O Hf O O Pa O O O O O O Pa O Ba Ba Pa O Pa O O O Ba O O O Ba", "tags": "1001100011101111001100100000111001101100011111010110100111100001110011001211212221112211222111111221212222212112122211212211211122122112211122211111111111111111111111", "positions_angstrom": [[5.696, 7.066, 10.276], [8.002, 7.991, 6.208], [7.133, 3.147, 7.578], [8.07, 6.478, 9.684], [1.515, 4.998, 10.974], [8.863, 3.274, 5.671], [6.727, 7.056, 5.821], [1.797, 2.548, 8.658], [10.414, 1.493, 13.166], [5.657, 5.045, 12.813], [0.701, 9.944, 11.703], [3.029, 1.208, 6.744], [6.83, 8.972, 14.057], [4.555, 7.714, 11.249], [9.858, 2.577, 12.084], [7.534, 10.25, 13.369], [7.755, 9.486, 5.546], [6.931, 1.698, 5.322], [5.366, 4.216, 11.502], [0.489, 9.492, 10.156], [6.109, 5.636, 7.954], [7.339, 0.576, 7.682], [2.098, 4.427, 18.988], [2.779, 5.827, 8.559], [5.842, 5.8, 6.367], [6.678, 1.872, 8.449], [9.803, 2.257, 8.126], [6.895, 0.259, 6.123], [3.253, 9.824, 9.666], [9.032, 9.718, 13.112], [1.167, 4.86, 12.603], [10.271, 7.116, 8.339], [10.006, 3.238, 6.808], [7.458, 1.126, 14.167], [5.559, 2.581, 11.772], [5.298, 10.439, 6.126], [6.557, 4.587, 10.387], [6.94, 1.765, 11.48], [10.113, 4.796, 7.254], [2.876, 5.554, 6.96], [8.895, 7.682, 8.997], [7.218, 1.805, 9.916], [8.243, 2.557, 12.043], [2.867, 0.757, 10.173], [0.038, 10.317, 13.153], [4.39, 9.957, 14.431], [8.03, 8.326, 7.792], [4.01, 4.394, 10.598], [1.516, 6.285, 6.374], [4.259, 9.222, 10.81], [5.246, 8.576, 14.231], [4.183, 9.732, 8.291], [4.921, 7.823, 12.804], [0.881, 2.665, 6.159], [4.234, 6.1, 6.236], [9.571, 8.634, 10.134], [9.031, 7.125, 19.016], [1.89, 8.858, 9.612], [2.854, 5.491, 10.195], [3.01, 3.944, 6.766], [10.464, 6.344, 6.915], [6.355, 4.455, 5.551], [4.367, 0.51, 7.329], [10.164, 4.096, 12.55], [0.225, 0.241, 9.18], [6.54, 5.93, 9.486], [2.219, 2.569, 7.078], [7.271, 3.165, 5.966], [0.435, 1.83, 9.2], [3.24, 6.834, 11.01], [9.401, 7.14, 5.909], [5.075, 1.674, 8.232], [5.497, 4.557, 18.98], [9.112, 10.174, 24.25], [0.724, 9.117, 17.389], [9.482, 1.714, 18.827], [5.612, 8.711, 22.857], [9.105, 5.795, 20.57], [2.112, 0.934, 22.67], [2.113, 3.459, 22.859], [7.363, 0.968, 24.626], [7.366, 8.546, 19.467], [3.788, 2.074, 20.98], [4.324, 2.495, 14.881], [7.361, 7.592, 23.147], [3.861, 6.218, 24.618], [7.335, 7.313, 21.04], [3.872, 3.349, 19.281], [2.113, 10.176, 24.252], [3.863, 9.026, 24.678], [9.11, 0.928, 22.667], [5.653, 0.632, 20.527], [2.238, 1.22, 15.784], [7.479, 2.025, 20.88], [3.819, 4.832, 20.805], [9.098, 4.297, 19.114], [7.205, 3.394, 19.272], [3.863, 0.968, 24.622], [2.113, 8.709, 22.86], [5.794, 9.752, 19.007], [5.613, 6.185, 22.665], [2.117, 5.954, 20.517], [3.862, 2.343, 23.151], [9.112, 3.454, 22.862], [5.612, 4.928, 24.247], [7.359, 3.778, 24.677], [3.861, 7.594, 23.149], [0.358, 3.311, 19.262], [7.361, 9.026, 24.674], [4.022, 8.557, 19.078], [3.739, 10.04, 20.441], [0.364, 3.775, 24.677], [7.276, 4.82, 20.768], [5.613, 10.177, 24.25], [9.114, 8.705, 22.859], [0.36, 6.216, 24.627], [9.145, 0.632, 20.489], [7.397, 10.013, 20.898], [9.116, 6.178, 22.666], [2.12, 0.734, 20.638], [2.107, 6.182, 22.668], [3.863, 3.778, 24.676], [0.328, 7.29, 20.987], [0.182, 8.357, 19.188], [0.362, 7.589, 23.152], [0.47, 2.942, 16.937], [5.533, 5.955, 20.548], [6.438, 0.963, 16.579], [0.363, 9.025, 24.678], [7.362, 6.219, 24.618], [5.651, 7.267, 18.954], [2.112, 4.926, 24.25], [7.361, 2.341, 23.152], [9.007, 9.648, 18.996], [2.142, 7.455, 19.045], [0.363, 2.34, 23.151], [5.612, 3.46, 22.856], [7.288, 3.503, 17.28], [0.361, 2.063, 21.006], [0.549, 9.991, 20.383], [5.615, 0.934, 22.67], [9.112, 4.926, 24.25], [0.36, 0.966, 24.622], [3.766, 2.907, 17.309], [2.394, 3.416, 15.6], [0.972, 9.842, 14.317], [1.9, 1.674, 18.893], [0.1, 2.349, 10.687], [3.91, 7.362, 20.97], [9.382, 0.667, 16.045], [0.917, 6.197, 13.411], [0.574, 0.701, 17.141], [5.577, 2.007, 19.117], [3.196, 1.193, 12.553], [2.122, 7.766, 15.183], [4.494, 0.835, 16.317], [7.889, 4.115, 14.735], [8.118, 2.392, 15.744], [4.959, 7.545, 15.397], [2.916, 5.265, 15.851], [0.396, 4.791, 20.77], [5.567, 5.13, 15.807], [2.084, 3.716, 13.345], [6.82, 0.218, 11.956], [3.558, 9.709, 17.485], [8.18, 5.826, 12.78]]}, "structure_after_r2SCAN": {"cell_angstrom": [10.5, 10.5, 30.0], "elements": "O Si O O O O O O O O O O O Si Si Si O O Si Si O O O O Si Si O Si Si O Si O Si O O O O Si O Si Si O O O Si O O O O O Si O O O O O O O Si O Si O Si O O Si Si Si Si O O O O Hf O O O Hf O O O Hf O O Hf O O Hf Hf O O Hf O O O O Hf O O O O Hf Hf O Hf O Hf Hf O Hf O O O Hf O O Hf O O Hf O O O Hf Hf O Hf O O O O Hf Hf O O Hf O O O O O Hf O O Pa O O O O O O Pa O Ba Ba Pa O Pa O O O Ba O O O Ba", "tags": "1001100011101111001100100000111001101100011111010110100111100001110011001211212221112211222111111221212222212112122211212211211122122112211122211111111111111111111111", "positions_angstrom": [[5.634, 7.019, 10.306], [8.002, 7.991, 6.208], [7.133, 3.147, 7.578], [8.039, 6.506, 9.693], [1.437, 4.97, 10.838], [8.863, 3.274, 5.671], [6.727, 7.056, 5.821], [1.797, 2.548, 8.658], [10.37, 1.455, 13.123], [5.613, 5.016, 12.771], [0.678, 9.875, 11.736], [3.029, 1.208, 6.744], [6.733, 8.984, 14.11], [4.503, 7.678, 11.284], [9.789, 2.526, 12.041], [7.424, 10.263, 13.399], [7.755, 9.486, 5.546], [6.931, 1.698, 5.322], [5.342, 4.202, 11.444], [0.488, 9.471, 10.156], [6.109, 5.636, 7.954], [7.339, 0.576, 7.682], [1.387, 4.277, 18.599], [2.779, 5.827, 8.559], [5.842, 5.8, 6.367], [6.678, 1.872, 8.449], [9.803, 2.257, 8.126], [6.895, 0.259, 6.123], [3.241, 9.785, 9.653], [8.912, 9.729, 13.054], [1.067, 4.825, 12.436], [10.271, 7.116, 8.339], [10.006, 3.238, 6.808], [7.353, 1.166, 14.147], [5.512, 2.576, 11.739], [5.298, 10.439, 6.126], [6.536, 4.563, 10.352], [6.875, 1.724, 11.482], [10.113, 4.796, 7.254], [2.876, 5.554, 6.96], [8.895, 7.682, 8.997], [7.185, 1.75, 9.922], [8.185, 2.506, 12.028], [2.829, 0.716, 10.146], [-0.083, 10.296, 13.117], [4.273, 9.976, 14.445], [8.03, 8.326, 7.792], [3.969, 4.371, 10.573], [1.516, 6.285, 6.374], [4.227, 9.178, 10.808], [5.143, 8.594, 14.289], [4.183, 9.732, 8.291], [4.818, 7.818, 12.854], [0.881, 2.665, 6.159], [4.234, 6.1, 6.236], [9.566, 8.635, 10.128], [8.24, 6.921, 18.604], [1.88, 8.818, 9.618], [2.828, 5.478, 10.17], [3.01, 3.944, 6.766], [10.464, 6.344, 6.915], [6.355, 4.455, 5.551], [4.367, 0.51, 7.329], [10.083, 4.059, 12.448], [0.241, 0.218, 9.169], [6.525, 5.934, 9.49], [2.219, 2.569, 7.078], [7.271, 3.165, 5.966], [0.437, 1.81, 9.187], [3.184, 6.78, 11.076], [9.401, 7.14, 5.909], [5.075, 1.674, 8.232], [4.781, 4.325, 18.709], [8.353, 9.967, 23.866], [-0.016, 8.688, 16.931], [8.568, 1.633, 18.439], [4.852, 8.503, 22.472], [8.383, 5.602, 20.168], [1.353, 0.726, 22.286], [1.353, 3.251, 22.474], [6.603, 0.76, 24.242], [6.571, 8.358, 19.029], [3.083, 1.853, 20.645], [4.144, 2.491, 14.852], [6.602, 7.385, 22.762], [3.101, 6.011, 24.234], [6.563, 7.151, 20.631], [3.102, 3.17, 19.036], [1.353, 9.968, 23.867], [3.104, 8.819, 24.294], [8.351, 0.72, 22.283], [4.88, 0.424, 20.153], [1.999, 1.274, 15.304], [6.675, 1.824, 20.525], [3.058, 4.657, 20.484], [8.39, 4.145, 18.688], [6.504, 3.196, 18.934], [3.103, 0.761, 24.237], [1.353, 8.501, 22.475], [4.972, 9.59, 18.529], [4.853, 5.977, 22.281], [1.362, 5.777, 20.129], [3.102, 2.136, 22.767], [8.352, 3.246, 22.478], [4.853, 4.72, 23.863], [6.6, 3.57, 24.292], [3.101, 7.387, 22.764], [-0.335, 3.076, 18.838], [6.602, 8.819, 24.289], [3.22, 8.381, 18.736], [3.0, 9.828, 20.123], [-0.396, 3.568, 24.292], [6.579, 4.644, 20.411], [4.854, 9.969, 23.866], [8.354, 8.498, 22.474], [-0.4, 6.009, 24.242], [8.388, 0.448, 20.04], [6.6, 9.82, 20.448], [8.356, 5.97, 22.281], [1.365, 0.516, 20.266], [1.347, 5.975, 22.284], [3.103, 3.57, 24.292], [-0.432, 7.079, 20.573], [-0.608, 8.142, 18.75], [-0.398, 7.381, 22.768], [-0.03, 2.695, 16.659], [4.805, 5.775, 20.178], [6.238, 0.674, 16.447], [-0.397, 8.817, 24.294], [6.602, 6.012, 24.234], [4.847, 7.09, 18.59], [1.352, 4.719, 23.865], [6.602, 2.133, 22.768], [8.246, 9.441, 18.625], [1.413, 7.273, 18.667], [-0.397, 2.133, 22.766], [4.852, 3.253, 22.472], [6.528, 3.196, 16.953], [-0.417, 1.824, 20.598], [-0.168, 9.792, 19.888], [4.855, 0.727, 22.285], [8.353, 4.718, 23.866], [-0.4, 0.758, 24.238], [3.16, 2.787, 17.075], [1.948, 3.394, 15.446], [0.778, 9.792, 14.354], [1.272, 1.574, 18.624], [0.069, 2.299, 10.672], [3.153, 7.183, 20.583], [9.218, 0.454, 15.826], [0.763, 6.162, 13.23], [0.58, 0.164, 16.505], [4.812, 1.764, 18.691], [3.227, 1.21, 12.523], [2.049, 7.594, 14.914], [4.339, 0.951, 16.288], [8.013, 3.972, 14.799], [8.034, 2.263, 15.862], [4.78, 7.574, 15.45], [2.603, 5.203, 15.725], [-0.331, 4.566, 20.362], [5.315, 4.994, 15.507], [2.022, 3.746, 13.205], [6.688, 0.192, 11.972], [2.559, 9.756, 17.213], [8.203, 5.767, 12.933]]}, "run_times": ["melt and quench of 2 cells with the learned potential PET-MAD, 64 runs (166 atoms): 2,533 to 7,048 s each on 4 vCPUs (AMD EPYC, Intel Xeon).", "r²SCAN relaxation, 128 runs (166 atoms): 292 to 1,799 s each on 16 vCPUs (AMD EPYC, Intel Xeon).", "HSE06 single point, 4 runs (166 atoms): 450 to 884 s each on 16 vCPUs (AMD EPYC, Intel Xeon)."]}